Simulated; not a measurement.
{"formula": "Ti5PtZn4", "space_group": "P4/mmm", "property": "orbital make-up of the electronic states", "method": {"name": "r²SCAN, with Löwdin's projections of the states", "program": "our DFT code", "known_error": "In our tests on 61 crystals, our DFT code and VASP agreed within 0.05 eV on a centre and 1 point on a share nine times in ten, but another choice of orbitals often changes a share by 10 to 60% of itself, and typically moves a centre by 0.1 eV, or by 0.3 for an early metal's d and 0.7 for a metal's p."}, "notes": ["Our DFT code projects the states on free atoms' orbitals, made orthogonal by Löwdin's method, and our own script averages over energy, so counts and shares are approximate.", "A shell's centre is the mean energy of the middle 80% of its filled states, over all its element's atoms, and its marks are the means around their 10% and 90% points. Its count includes its share of the bonds, so a formally empty shell has one too.", "In our tests against measurement (in arXiv:1505.05245 and arXiv:2007.11150), r²SCAN put the d states of Zn and Cd 1.6 to 3.2 eV too high.", "Energies are from the Fermi level, and states are counted down to −12 eV, or −17 for Ti 3d and Zn 3d. A shell may have gaps between its marks, so its centre is a mean and needn't be a level. Weight in a distant band can pull a mark far out, and the centre too.", "Densities of states are of both spins, and are converged to about 5%, except beside narrow peaks and in dips. Those at the Fermi level are averaged over about 0.1 eV, so beside a steep edge they take in its tail.", "The rest of the states lies in shells that aren't named, such as most elements' outer s, or in no orbital, as between the atoms. Most metals' empty p shells aren't projected on, so their neighbours' counts and shares take in part of that weight.", "These states are calculated without spin–orbit coupling, which would split Pt 5d.", "The remaining notes are on the crystal's structure and ground state.", "r²SCAN can give a metal moments that are too large, or that the real one lacks, and can choose the wrong order."], "caution": "The crystal's structure or ground state is in some doubt; see the notes after the results.", "structure": {"cell": {"a": 3.197, "c": 15.066}, "sites": [["Ti", "1a", 0, 0, 0], ["Ti", "2g", 0, 0, 0.2004], ["Ti", "2g", 0, 0, 0.3993], ["Pt", "1d", 0.5, 0.5, 0.5], ["Zn", "2h", 0.5, 0.5, 0.1], ["Zn", "2h", 0.5, 0.5, 0.2985]], "relaxed_in": "r²SCAN", "starting_structure": "a calculated one from the Alexandria database"}, "values": {"filled_shells": {"Ti 3d": {"electrons_per_atom": 3.1, "centre_eV": -1.65, "lower_mark_eV": -4.9, "upper_mark_eV": -0.3}, "Pt 5d": {"electrons_per_atom": 8.9, "centre_eV": -4.29, "lower_mark_eV": -5.5, "upper_mark_eV": -2.4}, "Zn 3d": {"electrons_per_atom": 9.9, "centre_eV": -7.4, "lower_mark_eV": -7.6, "upper_mark_eV": -7.1}}, "states_at_the_fermi_level_per_eV_per_atom": 0.48, "mean_states_per_eV_per_atom_in_ranges_from_the_fermi_level": {"−1.5 to 0 eV": 0.78, "−0.3 to 0 eV": 0.64, "0 to 0.3 eV": 0.6, "0 to 1.5 eV": 1.08}, "shares_at_the_fermi_level_percent": {"Ti 3d": 78, "Pt 5d": 6, "Zn 3d": 1, "the rest": 15}, "states_at_the_fermi_level_per_eV_per_atom_of_its_element": {"Ti 3d": 0.75, "Pt 5d": 0.3, "Zn 3d": 0.009}}, "ground_state": {"method": "r²SCAN", "program": "our DFT code", "energy_above_hull_meV_per_atom": 88, "magnetic_order": "antiferromagnetic"}, "notes_on_the_results": {"notes": ["Within 1.5 eV of the Fermi level the density of states, per eV and atom and averaged over about 0.1 eV, is highest (1.31) at the upper end of that range. Within 1.5 eV of the Fermi level it is lowest (0.47) at +0.05 eV.", "The remaining notes are on the crystal's structure and ground state.", "In its magnetic order, a distortion strains the crystal by up to 2.0%, which is averaged out in the structure that is given."]}, "run_times": {"this_property": ["Our DFT code, r²SCAN single point with density of states (20 atoms, 198 k-points, 1,050-point k-mesh for the density of states, spin-polarised): 2.5 min on 16 vCPUs (Intel Xeon)."]}}